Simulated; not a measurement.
{"defect": "interstitial O", "place": "4.1 Å into the amorphous HfO₂ from interface 3, the second interface of SiO₂ with HfO₂", "stack": "HfO₂/SiO₂ on Si(110)", "series": ["interstitial O in a stack of HfO₂/SiO₂ on Si(110), by its depth at interface 3, the second interface of SiO₂ with HfO₂"], "model": "The clean cell has 290 atoms and is 10.9 × 11.5 Å in the plane. It repeats 15 Å of Si, 5 Å of amorphous SiO₂, 10 Å of amorphous HfO₂ and 5 Å of amorphous SiO₂, with no vacuum. The cell is a periodic stack of 15 Å of Si(110), at its own r²SCAN lattice in the plane, and 10 Å of amorphous HfO₂, of about 8.9 g/cm³, with 5 Å of amorphous SiO₂ between them on each side. The channel's two faces have 20 Si–O and 4 Si–H bonds. The film has just enough oxygen to close every shell. The learned potentials NEP89 and PET-MAD melted the film and cooled it over about 160 ps, with restraints that kept the faces' chosen bonds, the layers and a small dipole, and kept it from crystallising. It was chosen from several such quenches for a clean gap and a weak field in the channel, in r²SCAN. r²SCAN made and undid 24 defects in it, to let it settle, and relaxed its atoms and its period. A real interface has many local structures, and this is only one model.", "method": "Plane-wave PAW DFT in our DFT code, with waves that fade out about a cutoff of 510 eV and end at 561, the one k-point (¼, ¼, ¼) and 0.01 eV of Gaussian smearing. The meta-GGA r²SCAN and the screened hybrid HSE06 each relaxed all the atoms, at a fixed lattice. The learned potential PET-MAD, which knows no charge, relaxed 74 starts near this site and proposed 32 forms. Rough neutral single points, and then the relaxed states' orbitals, suggested which charges could be stable with the Fermi level between about -1.6 and 2.7 eV on HSE06's scale below. No charge past ±4 was tried, nor past ±2 in a cell that differs from the clean one only by an O atom or an added H. r²SCAN relaxed the likeliest forms, and some that were built by rule, with the charge 0, −1 or −2. In each charge that it held, it also relaxed any new form among the lowest two that another learned potential found from those forms and 32 or more distortions. That search had two rounds, whose starts and forms are counted together, repeats included. The second had more and other distortions, and handed up to twice as many forms to r²SCAN. HSE06 relaxed the lowest of them and further starts, with the charge 0, −1 or −2. Each charge's lowest state was then solved again, in every functional, with a free spin and a search for lower electronic states. A charge counts only if it stays at the defect. Its periodic images are removed by this study's own solution of Komsa and Pasquarello's model, with a Gaussian charge and a fitted dipole between layers of calculated permittivity, lined up at the far atoms. As a check, HSE06 relaxed each state again in a cell of twice the area, without that search. A layer's band edges are calculated apart, in the same functional on a k-mesh, and lined up by the potential at its inner atoms. They are the bulk material's, and lack a thin layer's confinement, though a monolayer's are those of the lone sheet. A crystal's have r²SCAN's shift from spin–orbit coupling, which nothing else has, and a glass's lie in the tails of its bands. No energy has vibrations or temperature.", "known_errors": "Against 10 measured levels of dangling bonds at Si and SiC under SiO₂, HSE06 was 0.58 eV off on average (28% of the gap). That failed our check, as it did no better between like cases than predicting no change. On Si its +1/0 levels were on average 0.31 eV too low (28%), and its 0/−1 levels 0.13 eV too high (12%). On SiC those of a C adatom over a second-layer C, which may not be the measured centre, were 2.01 eV too high (62%). Against 46 measured levels of main-group defects in bulk crystals, placed in the middle of such stacks' channels, HSE06 gave a value for 43, and was 0.13 eV off on average (7% of the gap). That missed our marks, but beat predicting no change between like cases. Against 24 measured levels of transition metals placed likewise, HSE06 was 0.18 eV off on average (13% of the gap). That passed our check. Against 9 measured levels in insulators, which are less surely assigned, HSE06 gave a value for 7, and was 0.54 eV off on average (8% of the insulator's calculated gap), mostly too low. That missed our marks, but beat predicting no change between like cases. Against 36 measured valence offsets at insulators, HSE06 was 0.73 eV off on average (36% of their size), mostly too low. That missed our marks, but beat predicting no change between like cases. HSE06's isotropic hyperfine couplings were a median of 22% from 9 measured ones. That missed our marks, but beat predicting no change between like cases. This stack's HSE06 barrier for holes from Si into amorphous SiO₂, as a mean over its interfaces, is 0.91 eV (20%) under the median of 4 laboratories' measurements. This stack's HSE06 barrier for holes from amorphous HfO₂ into amorphous SiO₂, as a mean over its interfaces, is 0.26 eV (25%) under the median of 2 laboratories' measurements. This stack's HSE06 barrier for electrons from the valence edge of Si into amorphous SiO₂, as a mean over its interfaces, is 0.33 eV (8%) under the median of 2 laboratories' measurements. A 4×4 k-mesh moved r²SCAN's formation energies of seven defects by up to 0.03 eV (about 1%) in a stack on Si that is 12 Å wide, and a Si vacancy's by 0.18 eV (about 5%) in one of 11 Å. The search for forms had one round unless the method says two, and it can miss a lower one, above all in a glass. After one round, a harder search put some charge over 0.1 eV lower in r²SCAN in 18 of 70 random defects, by 0.55 eV on average (19% of those formation energies) and up to 1.3. After two, a third round did so in 8 of 50 others, by 0.47 eV on average (23% of those formation energies) and up to 1.0. A state with fewer than two unpaired electrons had our DFT code's light search for lower electronic states, and its standard one lowered none of 180 such states. In 139 defects, VASP's r²SCAN levels on the same structures differed by 0.02 eV on average (0.8% of the first layer's HSE06 gap).", "notes": ["In HSE06's charge −2 the added atom has displaced one of the stack's own, which leaves O221 as the interstitial. ", "The defect may have further levels in its own layer's wider gap, since a charge whose orbital lies in the bands of Si can't be kept on it here.", "In charge −2 it lies 4.8 Å into the amorphous HfO₂ from interface 2, the first interface of SiO₂ with HfO₂.", "At a level outside the gap of Si, one of the two charges would in time give its carrier to those bands. It stays at the defect here, since this thin cell's gap is wider or its own atoms hold it.", "In the cell of twice the area, the stack rearranged far from the defect in charge −2, so that gives no check."], "conventions": "Edges, levels and orbitals count from each functional's own valence edge of Si, where that layer comes nearest to the defect. A formation energy has the Fermi level there, and exchanges atoms with O₂ molecules. Atoms keep their numbers in the clean stack. The near atoms' places count from the defect's centre, with z across the layers. Each is at its periodic image nearest that, so a bond may cross the cell's edge. An IAO charge is an atom's charge in our DFT code's intrinsic atomic orbitals. A distortion includes any shift of whole layers against each other, which so small a cell can exaggerate.", "band_edges_eV": {"HSE06": {"Si": {"valence": 0.0, "conduction": 1.13}, "amorphous HfO₂": {"valence": -2.71, "conduction": 2.85}, "amorphous SiO₂": {"valence": -3.24, "conduction": 4.23}}, "HISS": {"Si": {"valence": 0.0, "conduction": 1.41}, "amorphous HfO₂": {"valence": -3.09, "conduction": 3.27}, "amorphous SiO₂": {"valence": -3.72, "conduction": 4.82}}, "TASK": {"Si": {"valence": 0.0, "conduction": 1.0}, "amorphous HfO₂": {"valence": -2.46, "conduction": 2.86}, "amorphous SiO₂": {"valence": -2.99, "conduction": 5.51}}, "r²SCAN": {"Si": {"valence": 0.0, "conduction": 0.76}, "amorphous HfO₂": {"conduction": 2.23}, "amorphous SiO₂": {"valence": -2.68, "conduction": 3.68}}, "G₀W₀ from HSE06, in the bulk crystal, on HSE06's scale, with no like correction to the defect's levels": {"known_error": "G₀W₀'s edges aren't shown to be better than the hybrids'. It has no vertex terms or vibrations, its gap of Si is 1.41 eV, or 26% over the 1.12 measured at room temperature, and a start from r²SCAN made seven crystals' gaps 6 to 15% narrower.", "Si": {"valence": -0.55, "conduction": 0.86}}}, "lowest held charges as the Fermi level rises through the gap of Si": {"HSE06": ["−2"], "HISS": ["−2"], "TASK": ["−2"], "r²SCAN": ["−2"]}, "charge_transition_levels": [{"charges": "0/−2", "against Si": {"under the valence edge": ["HSE06", "HISS", "TASK", "r²SCAN"]}, "in_HSE06": {"both_charges_can_be_the_lowest": true, "note": "The two charges differ in their bonds, so the distortion and any relaxation energy include that rebonding, which may have a barrier.", "from the edges of Si, eV": {"under_conduction": 2.57}, "from the edges of amorphous HfO₂, eV": {"over_valence": 1.26, "under_conduction": 4.29}, "from the edges of amorphous SiO₂, eV": {"over_valence": 1.8, "under_conduction": 5.67}}}], "charge_states": [{"charge": "0", "formation_energy_eV": {"HSE06": 0.61, "HISS": 0.52, "r²SCAN": 0.44}, "in_HSE06": {"net_spin_moment_mu_B": 0, "atoms": [{"atom": "O291", "bonds_angstrom": {"O173": 1.441, "Hf218": 2.154, "Hf255": 2.224}, "bond_angles_degrees": [72.3, 116.8, 122.9], "iao_charge": -0.42}, {"atom": "Hf218", "bonds_angstrom": {"O204": 1.933, "O131": 2.016, "O160": 2.099, "O291": 2.154, "O135": 2.169, "O173": 2.197}, "iao_charge": 1.51, "iao_charge_in_the_clean_stack": 1.53}, {"atom": "O221", "bonds_angstrom": {"Hf255": 1.961, "Hf258": 2.082, "Hf285": 2.73}, "bond_angles_degrees": [84.9, 105.5, 155.2], "iao_charge": -0.79, "iao_charge_in_the_clean_stack": -0.71}], "new_bonds_angstrom": {"Hf218–O291": 2.15, "O221–Hf258": 2.08, "O221–Hf285": 2.73, "Hf255–O291": 2.22}, "broken_bonds_angstrom": {"Hf218–O221": 3.16}, "largest_move_of_a_host_atom_angstrom": {"within 5 Å": 1.13, "beyond": 0.25}, "localised_orbitals": [{"eV": -2.57, "spin": "both", "filling": 1.0, "share_on_the_near_atoms": 0.82, "largest_shares": {"O291": 0.26, "O173": 0.21, "O204": 0.17, "O221": 0.11}}], "included_correction_for_periodic_images_eV": -0.02, "near_atoms_angstrom": {"O291": [0.0, 0.0, 0.0], "O173": [-0.38, 0.98, 0.99], "Hf218": [0.21, 1.95, -0.89], "Hf255": [1.85, -1.23, 0.16], "O187": [0.45, -2.07, -1.32], "O160": [1.45, -1.4], "O144": [-2.17, -1.73, -0.07], "O221": [2.71, 0.51, 0.4], "O248": [0.61, -2.56, 1.3], "O131": [1.84, 1.65, -2.04], "Hf238": [-2.22, 1.91], "O204": [0.89, 3.2, 0.42], "Hf121": [-0.78, -3.26, -0.04], "O251": [-0.2, 0.5, -3.34], "Hf260": [-3.12, -0.26, -1.41], "O171": [-3.37, 0.48, 0.59], "Hf224": [-0.24, -1.63, -3.19], "O135": [0.23, 3.69, -2.18], "Hf285": [2.8, 3.17, 1.01], "Hf258": [3.96, 0.28, 2.05]}}, "change of HSE06's formation energy in a cell of twice the area, eV": 0.04, "higher_forms_without_the_electronic_search": {"r²SCAN": [{"eV_higher": 0.3, "net_spin_moment_mu_B": 0, "new_bonds_angstrom": {"O173–O291": 1.48, "Hf218–O251": 2.82, "Hf238–O291": 1.99}}, {"eV_higher": 0.46, "net_spin_moment_mu_B": 0, "new_bonds_angstrom": {"O173–O291": 1.49, "Hf218–O291": 2.22, "Hf238–O291": 2.03}}, {"eV_higher": 0.96, "net_spin_moment_mu_B": 0, "new_bonds_angstrom": {"O135–Hf282": 2.43, "O150–Hf238": 2.55, "Hf178–O204": 2.25, "Si200–O291": 1.68, "Hf218–O251": 2.54, "O279–O291": 1.52, "Hf285–O291": 2.23}, "broken_bonds_angstrom": {"O191–Hf285": 3.66, "Si200–O279": 2.61}}]}}, {"charge": "−2", "in_HSE06": {"net_spin_moment_mu_B": 0, "atoms": [{"atom": "O291", "bonds_angstrom": {"Hf188": 2.053, "Hf121": 2.073, "Hf255": 2.121}, "bond_angles_degrees": [101.7, 108.5, 136.1], "iao_charge": -0.78}, {"atom": "Hf121", "bonds_angstrom": {"O187": 2.031, "O232": 2.05, "O291": 2.073, "O183": 2.096, "O144": 2.098, "O127": 2.131}, "iao_charge": 1.52, "iao_charge_in_the_clean_stack": 1.56}, {"atom": "O248", "bonds_angstrom": {"Hf258": 2.127, "Hf188": 2.149, "Hf255": 2.259, "Hf276": 2.313}, "bond_angles_degrees": [92.2, 100.5, 100.7, 101.2, 106.8, 143.9], "iao_charge": -0.81, "iao_charge_in_the_clean_stack": -0.78}, {"atom": "O135", "bonds_angstrom": {"Hf194": 1.965, "Hf265": 1.979}, "bond_angles_degrees": [113.3], "iao_charge": -0.75, "iao_charge_in_the_clean_stack": -0.78}, {"atom": "Hf218", "bonds_angstrom": {"O204": 1.952, "O173": 1.999, "O221": 2.144, "O131": 2.153, "O160": 2.191, "O157": 2.222}, "iao_charge": 1.54, "iao_charge_in_the_clean_stack": 1.53}, {"atom": "O157", "bonds_angstrom": {"Hf255": 2.03, "Hf258": 2.214, "Hf218": 2.222}, "bond_angles_degrees": [98.3, 105.3, 152.2], "iao_charge": -0.8, "iao_charge_in_the_clean_stack": -0.81}, {"atom": "Hf188", "bonds_angstrom": {"O201": 2.0, "O229": 2.013, "O291": 2.053, "O233": 2.133, "O248": 2.149, "O181": 2.224}, "iao_charge": 1.63, "iao_charge_in_the_clean_stack": 1.64}, {"atom": "Hf276", "bonds_angstrom": {"O233": 2.079, "O244": 2.12, "O236": 2.122, "O158": 2.147, "O149": 2.164, "O207": 2.249, "O248": 2.313}, "iao_charge": 1.57, "iao_charge_in_the_clean_stack": 1.57}], "new_bonds_angstrom": {"Hf121–O291": 2.07, "O157–Hf218": 2.22, "Hf186–O221": 2.4, "Hf188–O291": 2.05, "O193–Hf253": 2.32, "O221–Hf224": 2.17, "O248–Hf258": 2.13, "O248–Hf276": 2.31, "Hf255–O291": 2.12}, "broken_bonds_angstrom": {"Hf121–O248": 4.52, "O135–Hf218": 3.36, "O157–Hf188": 4.33, "O157–Hf276": 4.19}, "largest_move_of_a_host_atom_angstrom": {"within 5 Å": 2.64, "beyond": 0.47}, "included_correction_for_periodic_images_eV": -0.62, "near_atoms_angstrom": {"Hf218": [0.45, 1.35, -0.47], "O173": [-0.52, 0.84, 1.2], "O221": [0.91, -0.41, -1.62], "O157": [2.23, 0.37, 0.44], "Hf255": [1.81, -1.55, -0.09], "O160": [-1.56, 1.31, -1.34], "O144": [-2.04, -1.71, -0.01], "O291": [0.59, -2.56, 1.32], "O187": [0.51, -2.74, -1.27], "O204": [0.92, 3.06, 0.33], "Hf238": [1.4, 1.9], "O131": [1.82, 1.89, -2.04], "Hf260": [-3.04, -0.28, -1.39], "Hf224": [-0.17, -1.67, -3.01], "O171": [-3.4, 0.46, 0.56], "Hf121": [-0.84, -3.43, 0.09], "O251": [-0.22, 0.39, -3.69], "O248": [2.97, -1.73, 1.84], "O244": [3.62, -2.05, -0.73], "Hf258": [3.81, 0.22, 1.98], "Hf188": [1.78, -3.19, 2.87], "O135": [0.2, 4.0, -2.52], "O183": [-2.02, -4.14, -1.49], "O232": [-1.76, -4.62, 1.48], "Hf194": [2.13, 3.78, -2.79], "O201": [1.65, -2.11, 4.56], "O207": [-4.1, -3.37, 0.66], "O127": [-0.07, -5.38, -0.28], "O233": [3.0, -4.27, 1.5], "Hf276": [4.57, -3.07, 0.86], "O229": [0.24, -4.24, 3.65], "O158": [5.36, -1.18, 1.49], "Hf265": [-0.35, -5.66, -2.3], "O149": [5.0, -4.5, -0.71], "O181": [3.08, -4.51, 4.1], "O236": [5.32, -4.24, 2.47]}}, "higher_forms_without_the_electronic_search": {"r²SCAN": [{"eV_higher": 2.95, "net_spin_moment_mu_B": 0, "new_bonds_angstrom": {"Hf188–O291": 1.87, "Hf198–O291": 2.07}, "broken_bonds_angstrom": {"O181–Hf188": 3.33, "Hf188–O233": 3.09}}]}}], "to_add_to_HSE06's_formation_energies_eV": {"with O from amorphous HfO₂ that is in equilibrium with the element Hf": 5.2, "with O from amorphous SiO₂ that is in equilibrium with the element Si": 4.29}, "charges_tried_and_not_held": {"HSE06": {"−1": "a hole lay in the stack's own filled states, wholly or in part"}, "r²SCAN": {"−1": "a hole lay in the stack's own filled states, wholly or in part"}}, "agreement_of_the_functionals": {"formation_energies_of_one_sign": "2 of 2"}, "run_times": ["r²SCAN relaxation in our DFT code (290 atoms): 198 s on 16 vCPUs (AMD EPYC).", "search of the defect's forms with the learned potential PET-MAD, 2 runs (291 atoms): 423 to 578 s each on 16 vCPUs (AMD EPYC, Intel Xeon).", "r²SCAN single point with a search for lower states in our DFT code (290 atoms): 184 s on 32 vCPUs (AMD EPYC).", "r²SCAN rough single points on the proposed forms in our DFT code, 8 runs (291 atoms): 217 to 344 s each on 16 vCPUs (AMD EPYC 9755, Intel Xeon 6975P-C).", "r²SCAN relaxation in our DFT code, 13 runs (290 to 291 atoms): 16 to 49 s each on one H100.", "relaxations with a learned potential, and not DFT, 4 runs (291 atoms): 8 to 27 s each on one shared H100.", "r²SCAN single point with a search for lower states in our DFT code, 3 runs (291 atoms): 20 to 21 s each on one H100.", "HSE06 relaxation in our DFT code (290 atoms): 464 s on 32 vCPUs (AMD EPYC).", "HSE06 single point with a search for lower states in our DFT code (290 atoms): 86 s on one H200.", "HSE06 relaxation in our DFT code, 6 runs (291 to 581 atoms): 27 to 117 s each on one H100.", "HSE06 single point with a search for lower states in our DFT code, 2 runs (291 atoms): 69 to 70 s each on one H100.", "HISS single point with a search for lower states in our DFT code, 2 runs (291 atoms): 91 s each on one H100.", "HISS single point with a search for lower states in our DFT code (290 atoms): 100 s on one H200.", "TASK single point with a search for lower states in our DFT code, 2 runs (291 atoms): 21 s each on one H100.", "TASK single point with a search for lower states in our DFT code (290 atoms): 185 s on 32 vCPUs (AMD EPYC)."]}